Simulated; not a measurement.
{"formula": "Y3TiFe8", "space_group": "R3m", "property": "Bader charges", "method": {"name": "r²SCAN, with Bader's analysis of the density", "program": "our DFT code", "known_error": "In our tests on over 100 crystals, our DFT code's and VASP's mean charges of an element differed by 0.01 e in the median, and by about 0.3 e at most, in perchlorates, where our DFT code's match a calculation with all the electrons."}, "notes": ["Sites are numbered by element in the order of the structure's list, and are given only where an element's atoms differ by 0.05 e or more.", "A Bader charge is not an oxidation state: in a salt it's usually smaller, and in an alloy it also counts how the atoms share the space.", "Our own script averages the atoms' charges, and gives any maximum of the density on a bond between two like atoms of a non-metal or metalloid to those atoms.", "Electrons between the atoms, as in an electride, count as an atom's unless the density has a maximum there.", "The remaining notes are on the crystal's structure and ground state.", "r²SCAN puts the magnetic metals Cr, Fe and Co too low in energy beside many of their compounds, so one that has been made can seem unstable, most of all where that element is among its competing phases.", "r²SCAN can give a metal moments that are too large, or that the real one lacks, and can choose the wrong order."], "structure": {"cell": {"a": 5.12, "c": 25.075}, "sites": [["Y", "3a", 0, 0, 0], ["Y", "3a", 0, 0, 0.1264], ["Y", "3a", 0, 0, 0.5038], ["Ti", "3a", 0, 0, 0.6276], ["Fe", "3a", 0, 0, 0.3137], ["Fe", "3a", 0, 0, 0.8142], ["Fe", "9b", 0.1663, 0.8337, 0.8994], ["Fe", "9b", 0.1679, 0.8321, 0.3949]], "relaxed_in": "r²SCAN", "starting_structure": "a calculated one from the Alexandria database"}, "values": {"mean_charges_e": {"Y": 1.42, "Ti": 1.06, "Fe": -0.66}, "charges_of_unlike_sites_e": {"Y1": 1.45, "Y2": 1.39, "Y3": 1.41, "Fe1": -0.62, "Fe2": -0.71, "Fe3": -0.66, "Fe4": -0.67}, "mean_basin_volumes_Å3": {"Y": 14.8, "Ti": 13.0, "Fe": 16.6}}, "ground_state": {"method": "r²SCAN", "program": "our DFT code", "energy_above_hull_meV_per_atom": 47, "magnetic_order": "ferrimagnetic"}, "run_times": {"this_property": ["Our DFT code, r²SCAN single point with Bader charges (12 atoms, 500 k-points, spin-polarised): 43 s on 16 vCPUs (AMD EPYC)."]}}